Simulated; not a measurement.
{"formula": "Cu2V2O7", "space_group": "Fdd2", "property": "surface energy and band edges", "of": {"face": "(1 1 0)", "termination": "3 O (out of CuVO4), with CuVO (out of CuVO4) at 0.83 Å and V at 1.58 Å beneath it as cut"}, "method": {"name": "r²SCAN on a slab, with HSE06 for the band edges that are marked so", "program": "dft", "known_error": "Magnets with a gap are untested, and on ten faces of other crystals ionisation energies were on average 0.8 eV too low in r²SCAN and 0.4 eV off in HSE06, and up to 1.7 and 1.1 too low."}, "notes": ["The slab was started in the crystal's magnetic order, and no other was tried at the face.", "The band edges are the crystal's own, and leave out the face's states in the gap.", "The moments are sizes, for each element's outermost atoms, however deep those lie. Each is within a sphere whose radius is about 0.4 of its atom's shortest bond, so a change in that bond at the face changes the value by that alone.", "The cut isn't flat, but goes round some atoms.", "The slab's atoms weren't shaken in DFT, so any distortion that orders the orbitals at the face may have been missed. In our tests with a U on six faces whose ions have a choice of orbitals, shaking lowered two surface energies, by 12 and 23%.", "The slab is bare and stoichiometric. A learned potential (PET-OMat) chose its cut and starting positions, from which r²SCAN relaxed it, with its middle held. A reconstruction may have been missed.", "The remaining notes are on the crystal's structure and ground state.", "A real form can lie above another if it is made at high pressure or temperature. DFT can also misrank two forms, as r²SCAN puts rutile above anatase, and hcp Co above bcc.", "r²SCAN can choose the wrong magnetic order, or give one to a crystal that really has none."], "caution": "The crystal's structure or ground state is in some doubt; see the notes after the results.", "values": {"surface_energy_J_per_m2": 0.5, "ionisation_energy_eV": 7.75, "electron_affinity_eV": 6.36, "ionisation_energy_hse06_eV": 8.83, "electron_affinity_hse06_eV": 5.38, "gap_at_face_eV": 1.24, "filled_surface_states_above_valence_top_eV": 0.14, "tensile_surface_stress_averaged_over_directions_N_per_m": 0.2, "outer_atoms_move_out_from_slab_middle_A": {"O": {"least": -0.11, "greatest": 0.23}}, "moment_within_spheres_of_topmost_atoms_μB": {"Cu": 0.59}, "their_moment_within_spheres_in_the_crystal_μB": {"Cu": 0.65}}, "structure": {"cell": {"a": 8.594, "b": 20.524, "c": 6.371}, "sites": [["Cu", "16b", 0.1184, 0.0851, 0], ["V", "16b", 0.0958, 0.3002, 0.7309], ["O", "8a", 0, 0, 0.3985], ["O", "16b", 0.0562, 0.248, 0.2713], ["O", "16b", 0.0586, 0.3563, 0.5279], ["O", "16b", 0.0987, 0.0883, 0.7036]], "relaxed_in": "r²SCAN", "starting_structure": "a measured one from the Crystallography Open Database", "slab": {"atoms": 110, "thickness_A": 19.8, "surface_cell": {"a": 6.37, "b": 11.13, "gamma": 90.0}}}, "ground_state": {"method": "r²SCAN", "program": "dft", "energy_above_hull_meV_per_atom": 8, "magnetic_order": "antiferromagnetic"}, "notes_on_the_results": {"notes": ["The cut breaks 8.5 Cu–O (1.91 to 1.95 Å) bonds per nm², besides 2.8 Cu–O (2.55 Å) contacts, for the two new faces together.", "The remaining notes are on the crystal's structure and ground state.", "The crystal lies 8 meV per atom above another structure of this formula, a measured one (COD 9009357) in space group C2/c.", "Without a U, the gap in r²SCAN of a compound with moments on an open d shell can be several times too narrow."]}, "run_times": {"this_property": ["The learned potential PET-OMat, first guess at the structure, which DFT may not use (22 atoms): 12 s on 4 vCPUs (Intel Xeon).", "The learned potential PET-OMat, screening and relaxations of candidate slabs, 3 runs (at most 96 atoms): from 1.8 min (1 face) to 7.9 min (12 faces) on 16 vCPUs (AMD EPYC), summing to 12 min.", "r²SCAN relaxation in a fixed cell, 5 runs (spin-polarised, cell with vacuum): from 48 s (44 atoms, 9 k-points, 6 steps) to 5.2 min (110 atoms, 6 k-points, 8 steps) on 16 vCPUs (AMD EPYC), summing to 12 min.", "r²SCAN single point, 10 runs (spin-polarised): from 15 s (22 atoms, 48 k-points) to 3.4 min (66 atoms, 36 k-points, cell with vacuum) on 16 vCPUs, summing to 13 min.", "r²SCAN single point with band energies, 2 runs (spin-polarised, cell with vacuum): 5.5 min (110 atoms, 8 k-points, bands at 17 k-points) and 5.5 min (66 atoms, 36 k-points, bands at 38 k-points) on 16 vCPUs (AMD EPYC).", "r²SCAN single point with band energies (22 atoms, 32 k-points, bands at 1 k-point, spin-polarised): 32 s on 4 vCPUs (AMD EPYC).", "HSE06 single point with band energies (22 atoms, 32 k-points, bands at 4 k-points, spin-polarised): 2.1 min on 16 vCPUs (AMD EPYC).", "HSE06 single point (66 atoms, 4 k-points, spin-polarised, cell with vacuum): 59 min on 32 vCPUs (AMD EPYC).", "HSE06 single point (44 atoms, 9 k-points, spin-polarised, cell with vacuum): 24 min on 16 vCPUs (AMD EPYC).", "Together these used 51 vCPU-hours.", "These runs were for 3 cuts of its faces together."]}}